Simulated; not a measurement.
{"formula": "Na3UPu2S6", "space_group": "C2/m", "property": "relaxed structure and formation energy", "method": {"name": "r²SCAN", "program": "dft", "known_error": "On compounds of Pa to Cm in our tests, with or without rVV10, it missed over 50 measured formation enthalpies by 0.07 to 0.08 eV per atom and 147 volumes by 2.2% on average."}, "notes": ["A learned potential took the relaxation's first steps, and DFT finished it. No distortion of lower symmetry was looked for, except any that an order of spins or orbitals brings, so the crystal may be unstable against one.", "The hull is built from a list of measured and predicted phases of these elements, in the same method. Most of those were relaxed by a learned potential and then loosely by DFT, which in a few left the potential's cell as it was.", "In our tests the cohesive energies of Th to Cm missed by up to 1 eV per atom.", "The density takes Pu's mass number as 244.", "A label such as Na1 counts that element's sites, in the structure's order.", "Our list of phases has no other structure of this formula, so none was compared.", "A partly filled 5f shell has several states in r²SCAN, and a calculation can end in one that is up to 0.1 eV per atom above the lowest, with another gap and another ranking of the magnetic orders.", "The moments on uranium and plutonium are the spins alone, without the orbital moment, which opposes the spin and is usually as large or larger. The real moments on uranium and plutonium, and their order, may be quite different, or they may vanish. With five 5f electrons plutonium's real moment is about 1 μB at most, and with six it is zero, so a larger spin here doesn't mean a larger real moment.", "Uranium and plutonium have no stable isotopes, so this crystal is radioactive.", "r²SCAN can choose the wrong magnetic order, or give one to a crystal that really has none."], "structure": {"cell": {"a": 7.055, "b": 12.336, "c": 7.011, "beta": 109.71}, "sites": [["Na", "2a", 0, 0, 0], ["Na", "4g", 0, 0.3317, 0], ["U", "2d", 0, 0.5, 0.5], ["Pu", "4h", 0, 0.1661, 0.5], ["S", "4i", 0.2469, 0, 0.7321], ["S", "8j", 0.2426, 0.3344, 0.7316]], "relaxed_in": "r²SCAN", "before_relaxation": {"source": "a calculated one from the Alexandria database", "space_group": "C2/m", "cell": {"a": 6.982, "b": 12.094, "c": 7.032, "beta": 109.34}, "sites": [["Na", "2a", 0, 0, 0], ["Na", "4g", 0, 0.3325, 0], ["U", "2d", 0, 0.5, 0.5], ["Pu", "4h", 0, 0.1667, 0.5], ["S", "4i", 0.2491, 0, 0.7258], ["S", "8j", 0.2388, 0.3369, 0.727]]}}, "values": {"formation_energy_eV_per_atom": -1.887, "energy_above_hull_meV_per_atom": 0, "cohesive_energy_eV_per_atom": 4.63, "band_gap_eV": 0.13, "gap_is_direct": true, "least_direct_gap_eV": 0.13, "density_g_per_cm3": 5.71, "volume_Å3_per_atom": 23.93, "magnetic_order": "ferromagnetic", "net_moment_μB_per_formula_unit": 13.0, "dimensions_of_bonding": 3, "is_polar": false, "nearest_neighbours_Å": {"U–S": 2.79, "Pu–S": 2.81, "Na–S": 2.94}, "neighbours": {"Na1": "6 S (4 at 2.95 and 2 at 2.96 Å) [NaS₆ octahedron]", "Na2": "6 S (2 at 2.94, 2 at 2.95 and 2 at 2.96 Å) [NaS₆ octahedron, angles 87 to 93°]", "U": "6 S (2 at 2.79 and 4 at 2.80 Å) [US₆ octahedron, angles 86 to 94°]", "Pu": "6 S (2 at 2.81, 2 at 2.82 and 2 at 2.83 Å) [PuS₆ octahedron, angles 86 to 94°]", "S1": "1 U at 2.79 Å, 2 Pu at 2.82 Å and 3 Na at 2.96 Å", "S2": "1 U at 2.80 Å, 2 Pu at 2.81 and 2.83 Å and 3 Na (1 at 2.94 and 2 at 2.95 Å)"}, "lowest_mixture_of_other_formulas": [{"formula": "NaPuS2", "space_group": "R-3m", "share_of_atoms": 0.667, "formation_energy_eV_per_atom": -1.938, "structure_is_by_analogy": true}, {"formula": "NaUS2", "space_group": "R-3m", "share_of_atoms": 0.333, "formation_energy_eV_per_atom": -1.759, "structure_is_from": "our own calculations"}], "energy_above_that_mixture_meV_per_atom": -9}, "notes_on_the_results": {"notes": ["Through its 6 S, each Na shares edges with 6 Na, 2 U and 4 Pu, and corners with 2 U and 4 Pu. Through its 6 S, U shares edges with 6 Na and 6 Pu, and corners with 6 Na. Through its 6 S, Pu shares edges with 6 Na, 3 U and 3 Pu, and corners with 6 Na.", "The formation energy is relative to bcc Na, α-U, distorted δ-Pu (not its usual form, antiferromagnetic in r²SCAN, unlike the real metal) and orthorhombic S₈.", "The band gap is direct, at the zone-boundary point k = (0, 0, 0.5). Both edges of the gap belong to the majority spin. The valence bands are as high at a point near k = (0.25, 1, −0.17), to within 0.01 eV. The conduction bands are as low at Γ, to within 0.01 eV. r²SCAN puts the filled 5f levels of uranium and plutonium too high and the empty ones too low, so the real gap may be much wider than r²SCAN's. Here k is in the reciprocal axes of the conventional cell.", "Its bands and formation energy have no values with spin–orbit coupling, since the further runs for that didn't find the crystal's gap again, even without the coupling. In r²SCAN their gaps are none with it and 0.06 eV without it, on their own k-mesh."]}, "run_times": {"relaxation_and_ground_state": ["The learned potential PET-OMat, first guess at the structure, which DFT may not use (12 atoms): 8 s on 4 vCPUs (AMD EPYC).", "r²SCAN single point (12 atoms, 36 k-points, spin-polarised): 7.1 min on 4 vCPUs (Intel Xeon).", "r²SCAN single point, 21 runs (spin-polarised): from 73 s (24 atoms, 90 k-points, light settings) to 59 min (24 atoms, 72 k-points) on 16 vCPUs, summing to 3.6 h.", "r²SCAN single point, 3 runs (spin-polarised): from 31 min (24 atoms, 144 k-points) to 77 min (48 atoms, 72 k-points, light settings) on 32 vCPUs (Intel Xeon), summing to 2.9 h.", "r²SCAN relaxation, with its SCF unconverged, 4 runs (spin-polarised): from 2.0 min (24 atoms, 32 k-points) to 22 min (24 atoms, 144 k-points) on 16 vCPUs (Intel Xeon), summing to 31 min.", "r²SCAN relaxation, 4 runs (spin-polarised): from 3.5 min (12 atoms, 135 k-points, 4 steps) to 25 min (12 atoms, 160 k-points, 7 steps) on 16 vCPUs, summing to 51 min.", "r²SCAN relaxation, 4 runs (spin-polarised): from 12 min (12 atoms, 288 k-points, 2 steps) to 91 min (24 atoms, 144 k-points, 5 steps) on 32 vCPUs (Intel Xeon), summing to 2.7 h.", "r²SCAN single point, with its SCF unconverged (48 atoms, 72 k-points, spin-polarised, light settings): 25 min on 16 vCPUs (Intel Xeon).", "r²SCAN single point with band energies, 3 runs (12 atoms, spin-polarised): from 3.4 min (288 k-points, bands at 223 k-points) to 5.7 min (288 k-points, bands at 28 k-points) on 16 vCPUs (Intel Xeon), summing to 14 min.", "r²SCAN+SOC single point with band energies (12 atoms, 96 k-points, bands at 15 k-points): 7.4 min on 16 vCPUs (Intel Xeon).", "Together these used 272 vCPU-hours."]}}